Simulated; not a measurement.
{"formula": "Nb3Rh2Pt", "space_group": "P4/mmm", "property": "electric field gradients and quadrupole couplings", "method": {"name": "r²SCAN", "program": "dft", "known_error": "These runs use's own PAW data, which differ from the ground state's."}, "notes": ["The gradients are for atoms at rest. Vzz is the tensor's principal value of largest size. A coupling is the size of eQVzz/h, for the isotope's tabulated quadrupole moment Q (Stone, IAEA, INDC(NDS)-0833, 2021). A site's number counts its element's sites in the structure's order.", "Spin–orbit coupling is left out, which can move the gradients at and beside Pt. In our tests it moved some heavy elements' by next to nothing, and Bi's in Bi₂Se₃ by over half.", "We haven't compared a gradient at Pt with measurement, so the known error doesn't cover it."], "caution": "Some of these results are doubtful; see the notes after them.", "values": {"sites": {"Nb1": {"Vzz_1e21_V_per_m2": -2.56, "asymmetry": 0.0, "isotope": "93Nb", "quadrupole_coupling_size_MHz": 19.8, "highest_NQR_line_MHz": 3.3}, "Nb2": {"Vzz_1e21_V_per_m2": -0.42, "asymmetry": 0.0, "isotope": "93Nb", "quadrupole_coupling_size_MHz": 3.25, "highest_NQR_line_MHz": 0.541}, "Rh": {"Vzz_1e21_V_per_m2": 3.36, "asymmetry": 0.0}, "Pt": {"Vzz_1e21_V_per_m2": -8.51, "asymmetry": 0.0, "Vzz_axis": "along c"}}}, "structure": {"cell": {"a": 2.83, "c": 11.84}, "sites": [["Nb", "1a", 0, 0, 0], ["Nb", "2g", 0, 0, 0.3268], ["Rh", "2h", 0.5, 0.5, 0.1643], ["Pt", "1d", 0.5, 0.5, 0.5]], "relaxed_in": "r²SCAN", "starting_structure": "a calculated one from the Alexandria database"}, "ground_state": {"method": "r²SCAN", "program": "dft", "energy_above_hull_meV_per_atom": 20, "magnetic_order": "none"}, "notes_on_the_results": {"notes": ["By Löwdin's projections in the DFT code, Pt's d orbitals hold 8.86 electrons, and dxy + dx²−y² − (dxz + dyz)/2 − dz² is +0.02, with z along the axis of Vzz. These counts move charge from anions to cations, so they compare only between sites with like neighbours, and to about 0.03 electron. A positive imbalance makes Vzz more positive, but uneven p orbitals, which aren't counted, often outweigh it.", "The gradient at Pt is what is left of large parts that cancel.", "At Nb1, Nb2 and Rh, a coarser mesh of k-points may change the gradient by up to a quarter, or by 0.04 × 10²¹ V/m² where it is small."]}, "run_times": {"this_property": ["r²SCAN single point with electric field gradients (6 atoms, 4,000 k-points): 78 s on 4 vCPUs (Intel Xeon).", "r²SCAN single point with electric field gradients on a coarser k-mesh as a check (6 atoms, 1,936 k-points): 34 s on 4 vCPUs (Intel Xeon).", "r²SCAN single point (6 atoms, 864 k-points): 15 s on 4 vCPUs (AMD EPYC).", "Together these used 8.5 vCPU-minutes."]}}